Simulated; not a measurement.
{"formula": "SrLa2Fe2O7", "space_group": "I4/mmm", "property": "altermagnetism and spin splitting", "method": {"name": "r²SCAN+U (U = 2.5 eV on Fe)", "program": "dft", "known_error": "Its classing of a given order agreed with a second analysis for all 137 antiferromagnets in our tests, so it is as sure as the calculated order and structure."}, "notes": ["The remaining notes are on the crystal's structure and ground state.", "In our tests on oxides, the gap in r²SCAN with a U missed measured ones by 0.5 eV on average, and was about as often too wide as too narrow.", "r²SCAN+U can choose the wrong magnetic order, or give one to a crystal that really has none."], "values": {"is_altermagnet": false, "largest_spin_moment_within_a_sphere_μB": 3.84}, "structure": {"cell": {"a": 3.899, "c": 20.693}, "sites": [["Sr", "2a", 0, 0, 0], ["La", "4e", 0, 0, 0.1814], ["Fe", "4e", 0, 0, 0.4065], ["O", "2b", 0, 0, 0.5], ["O", "4e", 0, 0, 0.2948], ["O", "8g", 0, 0.5, 0.1029]], "relaxed_in": "r²SCAN+U (U = 2.5 eV on Fe)", "starting_structure": "a guess, made by putting other elements into a known structure and scaling its cell"}, "ground_state": {"method": "r²SCAN+U", "program": "dft", "energy_above_hull_meV_per_atom": 5, "magnetic_order": "antiferromagnetic"}, "notes_on_the_results": {"notes": ["In the calculated order, spins are opposed in all of the Fe–Fe pairs at 3.87 Å and in all at 3.90 Å. The real crystal's pattern can be another.", "It isn't an altermagnet, since a translation takes one spin's atoms to the other's, which makes the two spins' bands the same at every k-point. None of the orders that were searched is one."]}}